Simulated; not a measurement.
{"formula": "Cu2Al2Se3S", "space_group": "C2", "property": "large polarons", "method": {"name": "r²SCAN, by Fröhlich's model and Feynman's solution of it, from the band masses, the Born charges and the vibrations at Γ", "program": "dft", "known_error": "In our tests on six simple semiconductors and halides, the electrons' coupling lay within 20% of the value that follows from measurements in five (listed by Devreese, arXiv:cond-mat/0004497) and was half of it in CuCl (whose measured phonon we took from memory), and holes, edges of d or f bands and compounds of Pb, Bi or Po weren't tested."}, "notes": ["Spin–orbit coupling is left out. Where an edge is made of the levels of Se, other than s levels, it can change that carrier's mass severalfold, and the other values change with the mass.", "Masses are in electron masses, at the polar phonons' energy from each band edge, and α is the Fröhlich coupling. The model leaves out short-range forces, which can trap a carrier whatever its α.", "The remaining notes are on the crystal's structure and ground state.", "r²SCAN puts Cu's and Ag's filled d levels too high, so such a compound's gap is typically 0.6 to 1.1 eV too narrow, and can close."], "structure": {"cell": {"a": 12.183, "b": 5.519, "c": 5.516, "beta": 116.53}, "sites": [["Cu", "4c", 0.1179, 0, 0.8518], ["Al", "4c", 0.1226, 0.4793, 0.3786], ["Se", "2a", 0, 0.7332, 0], ["Se", "4c", 0.2502, 0.734, 0.7502], ["S", "2b", 0, 0.2471, 0.5]], "relaxed_in": "r²SCAN", "starting_structure": "a calculated one from the Open Quantum Materials Database"}, "values": {"electron_frohlich_coupling": 0.256, "electron_polaron_binding_meV": 11, "electron_polaron_mass_m_e": 0.2, "hole_frohlich_coupling": 0.544, "hole_polaron_binding_meV": 24, "hole_polaron_mass_m_e": 0.89, "mean_longitudinal_polar_phonon_meV": 44}, "ground_state": {"method": "r²SCAN", "program": "dft", "energy_above_hull_meV_per_atom": 4, "magnetic_order": "none"}, "notes_on_the_results": {"notes": ["ε∞ is 6.71 and ε₀ is 8.66, and 1/ε∞ − 1/ε₀, as a mean over directions, is 0.0335. The longitudinal polar modes that screen most lie between 23 and 55 meV.", "Electrons, at Γ: the conductivity mass is 0.19, and α uses ⟨√m⟩² = 0.18. Summed over the polar modes, α is 0.26, and with a mean phonon of 44 meV the length √(ħ/2mω) is 21.9 Å. The polaron is bound by 11.2 meV, and its mass is 0.20.", "Holes, at Γ: the conductivity mass is 0.79, and α uses ⟨√m⟩² = 0.83. Summed over the polar modes, α is 0.54, and with a mean phonon of 44 meV the length √(ħ/2mω) is 10.2 Å. The polaron is bound by 24.0 meV, and its mass is 0.89. With the band's anisotropy, the coupling adds to the polaron's mass, to first order, as α = 0.69 would in a round band. By direction and band, the masses run from about 0.27 to 3.0 or more, so one mass stands for them only roughly.", "Each band within 0.12 eV of an edge is calculated out to 0.4 Å⁻¹ from it, and interpolated smoothly between the calculated directions. The conductivity mass is from the carriers' mean squared speed in those bands, by Boltzmann's weights. Their kT is set to two fifths of the phonons' energy, so that a parabolic band's current would be carried at that energy.", "For the coupling and the range of masses, a band is taken as a parabola in each direction, which understates α and the polaron's mass where it flattens further out. Where it doesn't reach the phonons' energy, the parabola is fitted where it comes nearest to that, and is rough. In the coupling, a split-off band counts by its Boltzmann factor at 300 K, or is left out if it's over 0.04 eV away and flat in some direction. A polaron's mass is the conductivity mass times the factor that Feynman's whole solution gives for the ellipsoid that best fits its band."]}, "run_times": {"this_property": ["r²SCAN DFPT Γ-point phonons, permittivity and Born charges with their ground state (8 atoms, 96 k-points, 192-point k-mesh for the field's response in a reduced basis): 6.2 min on 16 vCPUs (AMD EPYC).", "r²SCAN single point with band energies (8 atoms, 60 k-points, bands at 105 k-points): 16 s on 4 vCPUs (AMD EPYC).", "Together these used 99 vCPU-minutes."]}}